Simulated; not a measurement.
{"subject": "Diffusion of one W adatom on one layer of pseudomorphic Zn on Cu(100)", "series": ["Adatoms on one layer of pseudomorphic Zn on Cu(100), in which the adatom changes", "W adatoms on Cu(100), with a pseudomorphic cap beneath them, in which the cap changes"], "substrate": "The cell has Cu₆₄Zn₁₆ and one adatom, in 10.07 × 10.07 Å at 90°, and is 22.6 Å high. It was cut from the fcc crystal (a = 3.561 Å in r²SCAN+rVV10), with close-packed rows along x, and its lowest 32 atoms are held. The added element's arrangement is a chosen model, begun on the sites that continue the metal's own stacking, and wasn't compared with others, such as mixed, clustered or misfitted ones. The clean slab was relaxed in each semilocal method, also from one random shake, which found nothing lower by over 0.02 eV. No other reconstruction was tried, whatever the real face does.", "method": {"r²SCAN+rVV10": "Plane-wave PAW in the DFT code, with a cutoff of 450 eV (the middle of a smooth one), 3 × 3 k-points centred on Γ, Gaussian smearing of 0.15 eV extrapolated to zero, and a dipole correction. Spin is collinear, with a free moment. Each site and saddle is converged to 0.03 eV/Å on DFT's own forces, and each saddle's DFT curvature along its path is negative or nearly zero, unless a doubt says otherwise. Forces had an SCF tolerance of 1e-6 eV an atom, which is looser than the default. Each energy had the default, and the program's search for lower electronic states.", "PBEsol": "Converged in the same way at its own lattice constant (+0.1%), with a cutoff of 420 eV. r²SCAN+rVV10's points didn't give its barriers, so it had a search of its own, from those paths.", "RPBE": "Converged in the same way at its own lattice constant (+3.2%), with a cutoff of 420 eV. r²SCAN+rVV10's points didn't give its barriers, so it had a search of its own, from those paths.", "search": "The learned potential PET-MAD-S v1.6.0 and then PET-OMat-S v1.0.0, corrected to this case's 39 r²SCAN+rVV10 points, proposed the structures. From 5 unlike places it found 1 site and traced 1 path between sites, and 2 exchanges with one surface atom, of which DFT followed the lowest if it came within about 0.6 eV of the hops. Every energy here is DFT's, but which sites a saddle joins, and the stability of each point in other directions, rest on that corrected potential.", "left_out": "The energies have no zero-point or thermal part, and no spin–orbit coupling. The cell is neutral, and the surface has no defects but those named."}, "known_errors": ["No measurement on a strained, capped, alloyed or partly covered metal was compared. Against 87 measured barriers on flat faces, mostly of metals, r²SCAN+rVV10's median error is 26% (0.08 eV), more often too high than too low, which misses our mark of 20%. Between cases that share an adatom or a substrate and differ by over 0.1 eV, it has the right order in 169 of 186 pairs, with a mean error of 47% of the mean difference. The measurements have errors too, and those of different laboratories sometimes differ severalfold. On the 67 that all three have, the median errors are 25% in r²SCAN+rVV10, 26% in PBEsol and 19% in RPBE.", "Against 26 measured adsorption energies of metal atoms, nearly all on metals, r²SCAN+rVV10's median error is 26% (0.53 eV; always guessing the measured median gives 15%), and it binds too strongly in 21. That misses our mark of 10%.", "A harder search from other starts, begun on another potential, was made for 24 random cases of this sort. It changed none of 31 barriers by over 0.03 eV, and 2 more had a value in only one of the searches. Rearranged structures are only met by chance, and it met one over 0.1 eV below the usual search's lowest in 1 of those cases. In one its lowest site was 1.6 eV (20%) higher.", "In 15 random cases on flat metals, two more layers with a finer k-mesh and more vacuum changed barriers by a mean of 0.01 eV (2% of their mean size) and at most 0.03 eV, and adsorption energies by a mean of 0.04 eV (1% or less of their mean size) and at most 0.14 eV. In 1 case the larger cell gave no barrier. In one more the two cells' lowest sites were unlike structures, 2.8 eV apart.", "In 11 random cases on flat metals, a wider cell changed barriers by a mean of 0.01 eV (3% of their mean size) and at most 0.07 eV, and adsorption energies by a mean of 0.04 eV (1% of their mean size) and at most 0.11 eV. In one more the two cells' lowest sites were unlike structures, 1.1 eV apart."], "meanings": "An adsorption energy is from the clean slab and the free atom, and is negative where the atom binds. A barrier for hopping is the highest saddle on the lowest route that was found from the adatom's lowest site to a copy of it, less that site's energy. A structure counts as rearranged, and not as a site, if an atom of the slab has left its place, or if the adatom lies over 2 Å below where it would touch the slab from above (by covalent radii).", "doubts": ["Some of these results are doubtful; see the notes after them."], "energies_eV": {"barrier for hopping, in the easiest direction": {"r²SCAN+rVV10": 0.556}, "adsorption energy": {"r²SCAN+rVV10": -3.1, "PBEsol": -3.657, "RPBE": -2.695}, "adsorption energy in the rearranged structure": {"r²SCAN+rVV10": -5.646}}, "not_found": ["PBEsol has no barrier for hopping in the easiest direction, as it didn't converge on a saddle at the top of the path.", "RPBE has no barrier for hopping in the easiest direction, as it didn't converge on a saddle at the top of the path.", "The barrier for exchange with a surface atom isn't given in r²SCAN+rVV10, as r²SCAN+rVV10's lowest route slides a whole endless row of the surface, which only so small a cell allows. That route's top lies 0.10 eV above the site.", "The barrier for exchange with a surface atom isn't given in PBEsol, as PBEsol's lowest route slides a whole endless row of the surface, which only so small a cell allows. That route's top lies 0.14 eV above the site.", "The barrier for exchange with a surface atom isn't given in RPBE, as a structure that it uses has a whole endless row of the surface slid along, which only so small a cell allows.", "The energy after an exchange from the adatom's lowest site isn't given in r²SCAN+rVV10, as a structure that it uses has a whole endless row of the surface slid along, which only so small a cell allows."], "agreement_between_methods": ["The adsorption energy spans 0.962 eV among these 3 methods, or 31% of their mean size.", "They agree on the sign of each energy that more than one of them gives."], "rates_per_second": {"about": "At 25, 100, 250 and 400 °C, for crossing one copy of that saddle from the site that its barrier counts from, by transition-state theory with no tunnelling or recrossing. Every method takes r²SCAN+rVV10's prefactors, which treat the adatom alone, on a held slab, as a quantum harmonic oscillator. The prefactors haven't been checked against measurements, and an error of 0.1 eV in a barrier changes a rate 49-fold at 25 °C and 5.6-fold at 400 °C.", "hopping, in the easiest direction": {"prefactor": "2.1e12, 2.1e12, 2.1e12, 2.1e12 (from vibrations of 2.2, 2.2 and 3.2 THz at the site, and 2.3 and 3.3 THz across the saddle)", "r²SCAN+rVV10": "8.4e2, 6.5e4, 9.2e6, 1.4e8"}}, "routes_in_r²SCAN+rVV10": {"barrier for hopping, in the easiest direction": "Routes of this height span the whole plane. On the corrected potential one of them has 1 move, of 2.5 Å, and advances by (0.0, 2.5) Å."}, "sites_and_saddles_in_r²SCAN+rVV10": {"lowest site": {"place": "a fourfold hollow", "nearest_neighbours_A": "4 Zn at 2.61", "height_over_the_clean_slab's_outermost_atom_A": 1.92, "most_displaced_atom_of_the_slab": "Zn, by 0.07 Å", "adatom's_Bader_charge_e": 0.08, "adatom's_Hirshfeld_moment_muB": 3.55, "cell's_moment_muB": 3.92, "change_in_the_work_function_eV": -0.42, "atoms_around_the_adatom_A": "W 0.00 0.00 0.00; Zn -1.29 1.29 -1.87; Zn -1.29 -1.29 -1.87; Zn 1.29 -1.29 -1.87; Zn 1.29 1.29 -1.87; Cu 0.00 0.00 -3.80"}, "saddle of the hop": {"energy_over_the_lowest_site_eV": 0.556, "place": "a bridge", "nearest_neighbours_A": "2 Zn at 2.50", "height_over_the_clean_slab's_outermost_atom_A": 1.9, "most_displaced_atom_of_the_slab": "Zn, by 0.23 Å", "adatom's_Bader_charge_e": 0.1, "adatom's_Hirshfeld_moment_muB": 3.88, "cell's_moment_muB": 4.33, "change_in_the_work_function_eV": -0.31, "adatom's_rough_share_of_the_motion_along_the_path": 0.88, "atoms_around_the_adatom_A": "W 0.00 0.00 0.00; Zn 1.37 0.00 -2.09; Zn -1.38 0.00 -2.09; Zn 1.24 2.47 -1.71; Zn -1.25 -2.47 -1.71; Zn 1.25 -2.47 -1.71; Zn -1.25 2.48 -1.72; Cu 0.00 -1.28 -3.80; Cu 0.00 1.28 -3.80"}, "saddle of the exchange, whose barrier isn't given": {"nearest_neighbours_A": "1 Zn at 2.50, 1 Zn at 2.53, 1 Zn at 2.63, 1 Zn at 2.86", "height_over_the_clean_slab's_outermost_atom_A": 1.98, "most_displaced_atom_of_the_slab": "Zn, by 1.53 Å, with its neighbours 1 Zn at 2.43, 1 Zn at 2.47, 1 W at 2.50, 1 Zn at 2.51, 1 Zn at 2.52 Å", "adatom's_Bader_charge_e": 0.1, "adatom's_Hirshfeld_moment_muB": 3.44, "cell's_moment_muB": 3.79, "change_in_the_work_function_eV": -0.37, "adatom's_rough_share_of_the_motion_along_the_path": 0.11, "atoms_around_the_adatom_A": "W 0.00 0.00 0.00; Zn -2.17 -0.44 -1.16; Zn 1.00 0.99 -2.11; Zn 0.81 -1.58 -1.94; Zn -1.44 1.94 -1.53; Zn -1.54 -2.83 -1.62; Cu -0.34 -0.30 -3.85; Zn 0.83 3.48 -1.98; Zn 3.52 0.95 -2.01"}, "end of the exchange": {"energy_over_the_lowest_site_eV": -2.545, "nearest_neighbours_A": "1 Zn at 2.44, 1 Cu at 2.46, 1 Cu at 2.47, 2 Zn at 2.58, 4 Zn at 2.66", "height_over_the_clean_slab's_outermost_atom_A": 0.03, "most_displaced_atom_of_the_slab": "Zn, by 2.73 Å, with its neighbours 1 W at 2.44 Å", "adatom's_Bader_charge_e": 0.18, "adatom's_Hirshfeld_moment_muB": 0.0, "change_in_the_work_function_eV": -0.51, "atoms_around_the_adatom_A": "W 0.00 0.00 0.00; Zn -0.10 -0.01 2.44; Cu 0.00 -1.29 -2.10; Cu 0.00 1.29 -2.10; Zn 2.53 0.00 0.50; Zn -2.52 0.00 0.52; Zn 1.25 -2.35 0.01; Zn 1.25 2.35 0.01; Zn -1.24 2.36 0.00; Zn -1.24 -2.36 0.00; Cu -2.49 1.22 -1.92; Cu -2.49 -1.22 -1.92; Cu 2.50 -1.22 -1.92; Cu 2.50 1.22 -1.92; Cu -1.28 0.00 -3.76; Cu 1.28 0.00 -3.76"}, "rearranged structure": {"energy_over_the_lowest_site_eV": -2.547, "nearest_neighbours_A": "1 Zn at 2.44, 2 Cu at 2.47, 2 Zn at 2.58, 4 Zn at 2.66", "height_over_the_clean_slab's_outermost_atom_A": 0.04, "most_displaced_atom_of_the_slab": "Zn, by 4.51 Å, with its neighbours 1 W at 2.44 Å", "adatom's_Bader_charge_e": 0.17, "adatom's_Hirshfeld_moment_muB": 0.0, "change_in_the_work_function_eV": -0.51, "atoms_around_the_adatom_A": "W 0.00 0.00 0.00; Zn -0.01 0.00 2.44; Cu 0.00 -1.29 -2.10; Cu 0.00 1.29 -2.10; Zn 2.53 0.00 0.51; Zn -2.53 0.00 0.51; Zn 1.25 -2.35 0.00; Zn 1.25 2.35 0.00; Zn -1.24 -2.35 0.00; Zn -1.24 2.35 0.00; Cu -2.49 -1.22 -1.92; Cu -2.49 1.22 -1.92; Cu 2.50 -1.22 -1.92; Cu 2.50 1.22 -1.92; Cu -1.28 0.00 -3.76; Cu 1.28 0.00 -3.76"}}, "in_the_other_searches": {"PBEsol": {"lowest site": {"place": "a fourfold hollow", "nearest_neighbours_A": "4 Zn at 2.51", "size_of_the_adatom's_moment_muB": 1.95}}, "RPBE": {"lowest site": {"place": "a fourfold hollow", "nearest_neighbours_A": "1 Zn at 2.61, 3 Zn at 2.62", "size_of_the_adatom's_moment_muB": 3.04}}}, "clean_surface": {"work_function_eV": {"r²SCAN+rVV10": 4.53, "PBEsol": 4.48, "RPBE": 4.19}, "top_layer's_d_band_centre_from_the_Fermi_level_eV": {"r²SCAN+rVV10": {"Zn": -7.67}}}, "free_atom": {"moment_muB": {"r²SCAN+rVV10": 6.0, "PBEsol": 6.0, "RPBE": 6.0}, "note": "Each is that method's lowest state, while the real atom has 4 unpaired electrons (by ASE's table)."}, "notes_on_the_results": {"doubts": ["The search met a structure in which the atom has gone beneath the surface, or displaced or reacted with its atoms, and which is 2.55 eV lower in r²SCAN+rVV10, 2.90 eV lower in PBEsol and 2.90 eV lower in RPBE. So any barriers are those of a metastable adatom, and the barrier to that structure, which wasn't calculated, may be lower.", "The methods give the adatom unlike spins at its lowest site, with 3.5 μB in r²SCAN+rVV10, 2.0 μB in PBEsol and 3.0 μB in RPBE."]}, "run_times": ["r²SCAN+rVV10 relaxation of a bulk metal in the DFT code (1 atoms): 8 s on 8 vCPUs (AMD EPYC).", "r²SCAN+rVV10 relaxation of a clean slab (80 atoms): 408 s on 16 vCPUs (AMD EPYC).", "search for sites and paths on the learned potential PET-MAD-S v1.6.0 (81 atoms): 516 s on 8 vCPUs (AMD EPYC).", "r²SCAN+rVV10 single points that steer the search in the DFT code, 8 runs (81 atoms): 169 to 657 s each on 16 vCPUs (AMD EPYC, AMD EPYC 9755, Intel Xeon).", "search for sites and paths on the learned potential PET-OMat-S v1.0.0, corrected to the DFT points so far, 32 runs (81 atoms): 189 to 476 s each on 8 vCPUs (AMD EPYC, Intel Xeon).", "r²SCAN+rVV10 points that settle a minimum, and its search for lower states, in the DFT code, 4 runs (81 atoms): 661 to 4,340 s each on 16 vCPUs (AMD EPYC 9755, Intel Xeon, Intel Xeon 6975P-C).", "r²SCAN+rVV10 points that settle a saddle, and its search for lower states, in the DFT code, 4 runs (81 atoms): 489 to 1,057 s each on 16 vCPUs (AMD EPYC, Intel Xeon 6975P-C, Intel Xeon Platinum 8488C).", "r²SCAN+rVV10 single point of a clean slab, with the search for lower states, in the DFT code (80 atoms): 355 s on 16 vCPUs (AMD EPYC).", "r²SCAN+rVV10 states of a free atom in the DFT code (1 atoms): 31 s on 8 vCPUs (AMD EPYC).", "r²SCAN+rVV10 single points for the adatom's vibrations in the DFT code, 2 runs (81 atoms): 812 to 1,079 s each on 16 vCPUs (Intel Xeon, Intel Xeon 6975P-C).", "PBEsol relaxation of a bulk metal in the DFT code (1 atoms): 7 s on 8 vCPUs (AMD EPYC).", "PBEsol relaxation of a clean slab, 2 runs (80 atoms): 11 to 206 s each on 16 vCPUs (AMD EPYC).", "PBEsol single point of a clean slab, with the search for lower states, in the DFT code (80 atoms): 316 s on 16 vCPUs (AMD EPYC).", "PBEsol states of a free atom in the DFT code (1 atoms): 13 s on 8 vCPUs (AMD EPYC).", "PBEsol points that settle a minimum, and its search for lower states, in the DFT code, 4 runs (81 atoms): 594 to 1,294 s each on 16 vCPUs (AMD EPYC 9755, Intel Xeon).", "PBEsol points that settle a saddle, and its search for lower states, in the DFT code, 6 runs (81 atoms): 150 to 830 s each on 16 vCPUs (AMD EPYC, AMD EPYC 9755, Intel Xeon).", "PBEsol single points that steer the search in the DFT code, 6 runs (81 atoms): 73 to 340 s each on 16 vCPUs (AMD EPYC, AMD EPYC 9755, Intel Xeon, Intel Xeon 6975P-C).", "RPBE relaxation of a bulk metal in the DFT code (1 atoms): 6 s on 8 vCPUs (AMD EPYC).", "RPBE relaxation of a clean slab, 2 runs (80 atoms): 18 to 204 s each on 16 vCPUs (AMD EPYC).", "RPBE single point of a clean slab, with the search for lower states, in the DFT code (80 atoms): 328 s on 16 vCPUs (AMD EPYC).", "RPBE states of a free atom in the DFT code (1 atoms): 13 s on 8 vCPUs (AMD EPYC).", "RPBE points that settle a minimum, and its search for lower states, in the DFT code, 3 runs (81 atoms): 617 to 1,099 s each on 16 vCPUs (AMD EPYC, Intel Xeon).", "RPBE points that settle a saddle, and its search for lower states, in the DFT code, 5 runs (81 atoms): 244 to 701 s each on 16 vCPUs (AMD EPYC, AMD EPYC 9755, Intel Xeon, Intel Xeon 6975P-C).", "RPBE single points that steer the search in the DFT code, 6 runs (81 atoms): 121 to 435 s each on 16 vCPUs (AMD EPYC, AMD EPYC 9755, Intel Xeon, Intel Xeon 6975P-C, Intel Xeon Platinum 8259CL).", "r²SCAN+rVV10 points that settle a saddle, and its search for lower states, in the DFT code (81 atoms): 44 s on one H100.", "PBEsol points that settle a saddle, and its search for lower states, in the DFT code, 8 runs (81 atoms): 35 to 160 s each on one H100.", "PBEsol single points that steer the search in the DFT code, 5 runs (81 atoms): 11 to 30 s each on one H100.", "PBEsol points that settle a minimum, and its search for lower states, in the DFT code, 2 runs (81 atoms): 29 to 32 s each on one H100.", "RPBE points that settle a saddle, and its search for lower states, in the DFT code, 7 runs (81 atoms): 28 to 66 s each on one H100.", "RPBE single points that steer the search in the DFT code, 6 runs (81 atoms): 10 to 22 s each on one H100.", "RPBE points that settle a minimum, and its search for lower states, in the DFT code, 2 runs (81 atoms): 47 to 56 s each on one H100."]}